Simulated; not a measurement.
{"material": "amorphous Hf₀.₇Zn₀.₃O₁.₇ on 4H-SiC", "family": "amorphous insulators on GaN and silicon carbide", "design": {"channel": "4H-SiC", "host": "Hf", "guest": "Zn", "share": 0.3, "nitrogen": 0}, "what": "one periodic stack of amorphous Hf₀.₇Zn₀.₃O₁.₇ and 4H-SiC(0001), with two interfaces", "formula": "Hf26Zn11C120H24O75Si120", "method": "Quenched from the melt with the learned potential PET-MAD, and partly relaxed in r²SCAN with the channel's inner planes held. The barriers use this stack's line-up, HSE06 edges for the channel, and dielectric-dependent PBE0 edges for the vibrating glass. The channel is two mirrored halves, whose backs are capped with hydrogen and face each other across a gap.", "check_against_measurements": {"summary": "Barriers for holes were compared with 18 photoemission values from three groups, mostly of simple oxides on GaN. A change of insulator within one group's values was 0.63 eV off, against 1.03 eV for predicting no change, but among the metal oxides alone it was hardly better than predicting no change. Barriers for electrons failed the same check (1.6 eV off, no better than no change), and oxynitrides, the interface's own dipole and the other properties are unchecked.", "properties": {"barrier for holes": {"bar": "missed, with an error in a change of 0.63 eV, where 0.5 was allowed and predicting no change gives 1.03", "least_change_taken_as_resolved": "0.65 eV"}}, "failed": {"barrier for electrons": "an error in a change of 1.63 eV, against a bar of 0.50 and 1.60 for predicting no change"}}, "known_limit": "Against 12 measured cases on GaN and SiC, ten of this method's conduction edges were within about 0.8 eV, as often high as low. MgO's was about 3 eV too low, and that of an oxide of Al and Ti 1.5 eV too high. So a change in the barrier for electrons between insulators was no better than predicting none.", "caveats": ["By our own rule, a cell is partly crystallised if its cations' strongest Bragg peak is over half a perfect crystal's. Glassy ones have 0.15 to 0.4 of it, and some lie between.", "The hybrid's gaps of these glasses can miss those of real films by about 2 eV either way. Silica's is 9.9 eV against a measured 8.9 (Afanas'ev and Stesmans, 2000), and MgO's barriers on GaN are 2.3 eV for holes and 0.1 for electrons, against a measured 1.2 and 2.8 (Supardan and colleagues, 2019)."], "against_photoemission": "This very pair wasn't compared. In the check's HfO₂ on 4H-SiC, the insulator's conduction edge over the channel's valence edge is 0.23 eV above one group's measured value, and the barrier for holes is 0.57 eV above one group's measured value. This design may miss by another amount.", "quench_ps": 13.8, "partly_crystallised": false, "strongest_bragg_peak_of_the_cations": 0.249, "barriers_ev": {"electrons": 0.83, "holes": 1.609}, "r2scan_gap_at_one_k_point_ev": 1.889, "largest_force_left_ev_angstrom": 0.034, "structure_from_learned_potential": {"lattice_angstrom": [[9.228, 5.328, 0.0], [-9.228, 5.328, 0.0], [0.0, 0.0, 44.486]], "sites_fractional": [["Si", 0.9972, 0.4978, 0.6177], ["Si", 0.1654, 0.8348, 0.6174], ["Si", 0.0036, 0.005, 0.6156], ["Si", 0.1648, 0.3346, 0.6153], ["Si", 0.3346, 0.6669, 0.6156], ["Si", 0.3356, 0.1708, 0.6169], ["Si", 0.502, 0.5018, 0.6161], ["Si", 0.6654, 0.8321, 0.6159], ["Si", 0.5008, 0.0025, 0.6163], ["Si", 0.6673, 0.3341, 0.6152], ["Si", 0.8351, 0.6714, 0.6152], ["Si", 0.831, 0.1625, 0.6166], ["C", 0.1653, 0.6663, 0.6033], ["C", 0.3328, 0.0015, 0.6029], ["C", 0.1697, 0.1703, 0.6018], ["C", 0.334, 0.5008, 0.6019], ["C", 0.4998, 0.8351, 0.6019], ["C", 0.501, 0.3349, 0.6019], ["C", 0.6671, 0.6676, 0.6016], ["C", 0.8334, 0.9985, 0.6018], ["C", 0.6669, 0.167, 0.6019], ["C", 0.8344, 0.5022, 0.6025], ["C", 0.0023, 0.8366, 0.6018], ["C", 0.9969, 0.3326, 0.6024], ["Si", 0.1661, 0.6665, 0.56], ["Si", 0.333, 0.0002, 0.5599], ["Si", 0.1674, 0.1673, 0.5594], ["Si", 0.3335, 0.5001, 0.5594], ["Si", 0.4999, 0.8338, 0.5594], ["Si", 0.4998, 0.3334, 0.5595], ["Si", 0.6667, 0.6669, 0.5593], ["Si", 0.8332, 0.9996, 0.5595], ["Si", 0.6666, 0.1665, 0.5595], ["Si", 0.8337, 0.5003, 0.5596], ["Si", 0.0007, 0.834, 0.5594], ["Si", 0.9991, 0.3332, 0.5597], ["C", 0.1667, 0.5, 0.5454], ["C", 0.3333, 0.8333, 0.5454], ["C", 0.1667, 1.0, 0.5454], ["C", 0.3333, 0.3333, 0.5454], ["C", 0.5, 0.6667, 0.5454], ["C", 0.5, 0.1667, 0.5454], ["C", 0.6667, 0.5, 0.5454], ["C", 0.8333, 0.8333, 0.5454], ["C", 0.6667, 1.0, 0.5454], ["C", 0.8333, 0.3333, 0.5454], ["C", 0.0, 0.6667, 0.5454], ["C", 0.0, 0.1667, 0.5454], ["Si", 0.1667, 0.5, 0.5028], ["Si", 0.3333, 0.8333, 0.5028], ["Si", 0.1667, 1.0, 0.5028], ["Si", 0.3333, 0.3333, 0.5028], ["Si", 0.5, 0.6667, 0.5028], ["Si", 0.5, 0.1667, 0.5028], ["Si", 0.6667, 0.5, 0.5028], ["Si", 0.8333, 0.8333, 0.5028], ["Si", 0.6667, 1.0, 0.5028], ["Si", 0.8333, 0.3333, 0.5028], ["Si", 0.0, 0.6667, 0.5028], ["Si", 0.0, 0.1667, 0.5028], ["C", 0.1667, 0.6667, 0.4886], ["C", 0.3333, 0.0, 0.4886], ["C", 0.1667, 0.1667, 0.4886], ["C", 0.3333, 0.5, 0.4886], ["C", 0.5, 0.8333, 0.4886], ["C", 0.5, 0.3333, 0.4886], ["C", 0.6667, 0.6667, 0.4886], ["C", 0.8333, 0.0, 0.4886], ["C", 0.6667, 0.1667, 0.4886], ["C", 0.8333, 0.5, 0.4886], ["C", 0.0, 0.8333, 0.4886], ["C", 0.0, 0.3333, 0.4886], ["Si", 0.1667, 0.6667, 0.4462], ["Si", 0.3333, 0.0, 0.4462], ["Si", 0.1667, 0.1667, 0.4462], ["Si", 0.3333, 0.5, 0.4462], ["Si", 0.5, 0.8333, 0.4462], ["Si", 0.5, 0.3333, 0.4462], ["Si", 0.6667, 0.6667, 0.4462], ["Si", 0.8333, 0.0, 0.4462], ["Si", 0.6667, 0.1667, 0.4462], ["Si", 0.8333, 0.5, 0.4462], ["Si", 0.0, 0.8333, 0.4462], ["Si", 0.0, 0.3333, 0.4462], ["C", 1.0, 0.5, 0.4322], ["C", 0.1667, 0.8333, 0.4322], ["C", 0.0, 0.0, 0.4322], ["C", 0.1667, 0.3333, 0.4322], ["C", 0.3333, 0.6667, 0.4322], ["C", 0.3333, 0.1667, 0.4322], ["C", 0.5, 0.5, 0.4322], ["C", 0.6667, 0.8333, 0.4322], ["C", 0.5, 1.0, 0.4322], ["C", 0.6667, 0.3333, 0.4322], ["C", 0.8333, 0.6667, 0.4322], ["C", 0.8333, 0.1667, 0.4322], ["Si", 1.0, 0.5, 0.3896], ["Si", 0.1667, 0.8333, 0.3896], ["Si", 0.0, 0.0, 0.3896], ["Si", 0.1667, 0.3333, 0.3896], ["Si", 0.3333, 0.6667, 0.3896], ["Si", 0.3333, 0.1667, 0.3896], ["Si", 0.5, 0.5, 0.3896], ["Si", 0.6667, 0.8333, 0.3896], ["Si", 0.5, 1.0, 0.3896], ["Si", 0.6667, 0.3333, 0.3896], ["Si", 0.8333, 0.6667, 0.3896], ["Si", 0.8333, 0.1667, 0.3896], ["C", 0.1667, 0.6667, 0.3754], ["C", 0.3333, 0.0, 0.3754], ["C", 0.1667, 0.1667, 0.3754], ["C", 0.3333, 0.5, 0.3754], ["C", 0.5, 0.8333, 0.3754], ["C", 0.5, 0.3333, 0.3754], ["C", 0.6667, 0.6667, 0.3754], ["C", 0.8333, 0.0, 0.3754], ["C", 0.6667, 0.1667, 0.3754], ["C", 0.8333, 0.5, 0.3754], ["C", 0.0, 0.8333, 0.3754], ["C", 0.0, 0.3333, 0.3754], ["H", 0.1667, 0.6667, 0.3514], ["H", 0.3333, 0.0, 0.3514], ["H", 0.1667, 0.1667, 0.3514], ["H", 0.3333, 0.5, 0.3514], ["H", 0.5, 0.8333, 0.3514], ["H", 0.5, 0.3333, 0.3514], ["H", 0.6667, 0.6667, 0.3514], ["H", 0.8333, 0.0, 0.3514], ["H", 0.6667, 0.1667, 0.3514], ["H", 0.8333, 0.5, 0.3514], ["H", 0.0, 0.8333, 0.3514], ["H", 0.0, 0.3333, 0.3514], ["Si", 0.9958, 0.4938, 0.9983], ["Si", 0.167, 0.8309, 0.0], ["Si", 0.0007, 0.0035, 0.9981], ["Si", 0.1693, 0.3369, 0.9986], ["Si", 0.3352, 0.6655, 0.0019], ["Si", 0.3322, 0.1648, 0.9986], ["Si", 0.4941, 0.4942, 0.9995], ["Si", 0.6691, 0.8372, 0.999], ["Si", 0.5025, 0.9972, 0.9995], ["Si", 0.6612, 0.3315, 0.0007], ["Si", 0.8331, 0.6664, 0.0077], ["Si", 0.8305, 0.1654, 0.0], ["C", 0.1633, 0.6627, 0.0134], ["C", 0.334, 0.9986, 0.0132], ["C", 0.1674, 0.1676, 0.0129], ["C", 0.3342, 0.4995, 0.0151], ["C", 0.5024, 0.8331, 0.0148], ["C", 0.4971, 0.3314, 0.0142], ["C", 0.6643, 0.6655, 0.0126], ["C", 0.8345, 0.0006, 0.0137], ["C", 0.6646, 0.1669, 0.0143], ["C", 0.8314, 0.498, 0.0141], ["C", 0.0007, 0.8346, 0.0136], ["C", 0.9995, 0.3317, 0.0134], ["Si", 0.166, 0.6656, 0.0563], ["Si", 0.3339, 0.0, 0.0561], ["Si", 0.1667, 0.1673, 0.0557], ["Si", 0.3331, 0.4993, 0.0569], ["Si", 0.5008, 0.834, 0.0567], ["Si", 0.4985, 0.3322, 0.0566], ["Si", 0.6653, 0.6665, 0.0569], ["Si", 0.8339, 0.0009, 0.0562], ["Si", 0.6658, 0.1662, 0.0566], ["Si", 0.8332, 0.499, 0.0574], ["Si", 0.0009, 0.8345, 0.0571], ["Si", 0.0005, 0.3331, 0.056], ["C", 0.1667, 0.5, 0.0706], ["C", 0.3333, 0.8333, 0.0706], ["C", 0.1667, 1.0, 0.0706], ["C", 0.3333, 0.3333, 0.0706], ["C", 0.5, 0.6667, 0.0706], ["C", 0.5, 0.1667, 0.0706], ["C", 0.6667, 0.5, 0.0706], ["C", 0.8333, 0.8333, 0.0706], ["C", 0.6667, 1.0, 0.0706], ["C", 0.8333, 0.3333, 0.0706], ["C", 0.0, 0.6667, 0.0706], ["C", 0.0, 0.1667, 0.0706], ["Si", 0.1667, 0.5, 0.1132], ["Si", 0.3333, 0.8333, 0.1132], ["Si", 0.1667, 1.0, 0.1132], ["Si", 0.3333, 0.3333, 0.1132], ["Si", 0.5, 0.6667, 0.1132], ["Si", 0.5, 0.1667, 0.1132], ["Si", 0.6667, 0.5, 0.1132], ["Si", 0.8333, 0.8333, 0.1132], ["Si", 0.6667, 1.0, 0.1132], ["Si", 0.8333, 0.3333, 0.1132], ["Si", 0.0, 0.6667, 0.1132], ["Si", 0.0, 0.1667, 0.1132], ["C", 0.1667, 0.6667, 0.1274], ["C", 0.3333, 0.0, 0.1274], ["C", 0.1667, 0.1667, 0.1274], ["C", 0.3333, 0.5, 0.1274], ["C", 0.5, 0.8333, 0.1274], ["C", 0.5, 0.3333, 0.1274], ["C", 0.6667, 0.6667, 0.1274], ["C", 0.8333, 0.0, 0.1274], ["C", 0.6667, 0.1667, 0.1274], ["C", 0.8333, 0.5, 0.1274], ["C", 0.0, 0.8333, 0.1274], ["C", 0.0, 0.3333, 0.1274], ["Si", 0.1667, 0.6667, 0.1698], ["Si", 0.3333, 0.0, 0.1698], ["Si", 0.1667, 0.1667, 0.1698], ["Si", 0.3333, 0.5, 0.1698], ["Si", 0.5, 0.8333, 0.1698], ["Si", 0.5, 0.3333, 0.1698], ["Si", 0.6667, 0.6667, 0.1698], ["Si", 0.8333, 0.0, 0.1698], ["Si", 0.6667, 0.1667, 0.1698], ["Si", 0.8333, 0.5, 0.1698], ["Si", 0.0, 0.8333, 0.1698], ["Si", 0.0, 0.3333, 0.1698], ["C", 1.0, 0.5, 0.1838], ["C", 0.1667, 0.8333, 0.1838], ["C", 0.0, 0.0, 0.1838], ["C", 0.1667, 0.3333, 0.1838], ["C", 0.3333, 0.6667, 0.1838], ["C", 0.3333, 0.1667, 0.1838], ["C", 0.5, 0.5, 0.1838], ["C", 0.6667, 0.8333, 0.1838], ["C", 0.5, 1.0, 0.1838], ["C", 0.6667, 0.3333, 0.1838], ["C", 0.8333, 0.6667, 0.1838], ["C", 0.8333, 0.1667, 0.1838], ["Si", 1.0, 0.5, 0.2264], ["Si", 0.1667, 0.8333, 0.2264], ["Si", 0.0, 0.0, 0.2264], ["Si", 0.1667, 0.3333, 0.2264], ["Si", 0.3333, 0.6667, 0.2264], ["Si", 0.3333, 0.1667, 0.2264], ["Si", 0.5, 0.5, 0.2264], ["Si", 0.6667, 0.8333, 0.2264], ["Si", 0.5, 1.0, 0.2264], ["Si", 0.6667, 0.3333, 0.2264], ["Si", 0.8333, 0.6667, 0.2264], ["Si", 0.8333, 0.1667, 0.2264], ["C", 0.1667, 0.6667, 0.2406], ["C", 0.3333, 0.0, 0.2406], ["C", 0.1667, 0.1667, 0.2406], ["C", 0.3333, 0.5, 0.2406], ["C", 0.5, 0.8333, 0.2406], ["C", 0.5, 0.3333, 0.2406], ["C", 0.6667, 0.6667, 0.2406], ["C", 0.8333, 0.0, 0.2406], ["C", 0.6667, 0.1667, 0.2406], ["C", 0.8333, 0.5, 0.2406], ["C", 0.0, 0.8333, 0.2406], ["C", 0.0, 0.3333, 0.2406], ["H", 0.1667, 0.6667, 0.2646], ["H", 0.3333, 0.0, 0.2646], ["H", 0.1667, 0.1667, 0.2646], ["H", 0.3333, 0.5, 0.2646], ["H", 0.5, 0.8333, 0.2646], ["H", 0.5, 0.3333, 0.2646], ["H", 0.6667, 0.6667, 0.2646], ["H", 0.8333, 0.0, 0.2646], ["H", 0.6667, 0.1667, 0.2646], ["H", 0.8333, 0.5, 0.2646], ["H", 0.0, 0.8333, 0.2646], ["H", 0.0, 0.3333, 0.2646], ["O", 0.2214, 0.6237, 0.9141], ["O", 0.455, 0.9508, 0.9076], ["O", 0.8181, 0.1388, 0.6527], ["Zn", 0.1127, 0.952, 0.9373], ["O", 0.372, 0.0052, 0.7036], ["O", 0.1884, 0.3731, 0.9008], ["O", 0.3409, 0.1689, 0.9614], ["Hf", 0.5328, 0.2009, 0.6859], ["O", 0.9869, 0.4874, 0.6552], ["O", 0.9177, 0.4608, 0.9026], ["O", 0.4948, 0.7275, 0.9146], ["O", 0.795, 0.6845, 0.8937], ["Hf", 0.4214, 0.9495, 0.8059], ["O", 0.4432, 0.9221, 0.8512], ["O", 0.1646, 0.8309, 0.9633], ["O", 0.2958, 0.4536, 0.6988], ["O", 0.1627, 0.8337, 0.6549], ["O", 0.3395, 0.6678, 0.6528], ["O", 0.5083, 0.5123, 0.6527], ["Zn", 0.8671, 0.5123, 0.7359], ["O", 0.0037, 0.9996, 0.9619], ["Hf", 0.0817, 0.463, 0.8814], ["Hf", 0.8359, 0.0878, 0.8647], ["O", 0.653, 0.8239, 0.6527], ["O", 0.1578, 0.1174, 0.8114], ["Zn", 0.5727, 0.0149, 0.7442], ["Hf", 0.2806, 0.0488, 0.7398], ["O", 0.4893, 0.4937, 0.7847], ["O", 0.0985, 0.8513, 0.9016], ["Hf", 0.6078, 0.6648, 0.8823], ["Hf", 0.3968, 0.2733, 0.811], ["O", 0.9186, 0.7779, 0.8328], ["Zn", 0.7835, 0.7662, 0.7383], ["O", 0.4831, 0.4819, 0.9627], ["Hf", 0.9767, 0.8532, 0.6835], ["O", 0.6211, 0.2699, 0.9092], ["Hf", 0.7174, 0.9894, 0.6847], ["O", 0.2972, 0.3685, 0.8308], ["Hf", 0.8031, 0.3103, 0.935], ["O", 0.6633, 0.3857, 0.7104], ["O", 0.1942, 0.6528, 0.7038], ["Zn", 0.9526, 0.6537, 0.9047], ["Hf", 0.0521, 0.9111, 0.8006], ["O", 0.5093, 0.9823, 0.9626], ["Zn", 0.2011, 0.21, 0.8854], ["O", 0.9115, 0.2987, 0.7869], ["Hf", 0.0979, 0.4489, 0.6893], ["O", 0.8263, 0.8923, 0.7023], ["O", 0.1571, 0.3336, 0.6518], ["Hf", 0.7519, 0.5995, 0.809], ["O", 0.6177, 0.3753, 0.8199], ["O", 0.9597, 0.4698, 0.9626], ["O", 0.098, 0.237, 0.7658], ["Hf", 0.4148, 0.5922, 0.8144], ["O", 0.1367, 0.0274, 0.7043], ["O", 0.7888, 0.1411, 0.9088], ["O", 0.9853, 0.3112, 0.8492], ["Zn", 0.8066, 0.5125, 0.6766], ["Hf", 0.7607, 0.2947, 0.8163], ["Hf", 0.4939, 0.1134, 0.8751], ["O", 0.5848, 0.6084, 0.7214], ["O", 0.6614, 0.1267, 0.7058], ["Hf", 0.3583, 0.7616, 0.8807], ["O", 0.0937, 0.9183, 0.7577], ["O", 0.8136, 0.7925, 0.7813], ["O", 0.3562, 0.1796, 0.8967], ["O", 0.7339, 0.511, 0.7645], ["Hf", 0.6389, 0.9466, 0.9293], ["O", 0.1883, 0.3643, 0.9626], ["Zn", 0.1029, 0.6256, 0.8159], ["O", 0.3453, 0.1854, 0.6542], ["Hf", 0.0829, 0.2764, 0.8091], ["O", 0.9563, 0.4062, 0.7241], ["O", 0.8929, 0.5218, 0.8158], ["O", 0.845, 0.6832, 0.6521], ["Zn", 0.3159, 0.8183, 0.9435], ["Hf", 0.2085, 0.2245, 0.6849], ["O", 0.5048, 0.8075, 0.8002], ["O", 0.7547, 0.0192, 0.751], ["O", 0.863, 0.0618, 0.8204], ["Hf", 0.4845, 0.3154, 0.9315], ["O", 0.2013, 0.5148, 0.8048], ["Hf", 0.5396, 0.4244, 0.7435], ["O", 0.6941, 0.1821, 0.8553], ["O", 0.4003, 0.1151, 0.8346], ["O", 0.0186, 0.0151, 0.6521], ["O", 0.4781, 0.4749, 0.9071], ["O", 0.6164, 0.626, 0.8372], ["Zn", 0.9624, 0.8662, 0.8728], ["O", 0.9078, 0.6776, 0.7101], ["O", 0.1939, 0.8379, 0.8079], ["O", 0.0091, 0.0682, 0.8758], ["Hf", 0.9303, 0.2214, 0.7455], ["O", 0.6669, 0.3339, 0.6521], ["O", 0.6986, 0.8922, 0.8832], ["Zn", 0.725, 0.9235, 0.7917], ["O", 0.3419, 0.6679, 0.9654], ["O", 0.3845, 0.9514, 0.7596], ["Hf", 0.4813, 0.6262, 0.685], ["O", 0.6778, 0.8469, 0.9625], ["O", 0.411, 0.6347, 0.8594], ["Hf", 0.3297, 0.5177, 0.9333], ["O", 0.6097, 0.1254, 0.7933], ["O", 0.5106, 0.8261, 0.6995], ["O", 0.4014, 0.2248, 0.7674], ["O", 0.1611, 0.6465, 0.859], ["O", 0.4999, 0.0065, 0.6535], ["O", 0.3892, 0.2578, 0.7114], ["Hf", 0.3254, 0.8244, 0.6815], ["O", 0.0301, 0.229, 0.7039], ["O", 0.6569, 0.3372, 0.9633], ["O", 0.8077, 0.1606, 0.9636]]}, "structure_after_r2scan": {"lattice_angstrom": [[9.228, 5.328, 0.0], [-9.228, 5.328, 0.0], [0.0, 0.0, 44.486]], "sites_fractional": [["Si", 0.9971, 0.4976, 0.6176], ["Si", 0.1655, 0.8345, 0.6172], ["Si", 0.003, 0.0044, 0.6153], ["Si", 0.1649, 0.3346, 0.6152], ["Si", 0.3342, 0.6664, 0.6156], ["Si", 0.3352, 0.1704, 0.6165], ["Si", 0.5019, 0.5015, 0.6158], ["Si", 0.6654, 0.8322, 0.6159], ["Si", 0.5006, 0.0027, 0.6162], ["Si", 0.6668, 0.3337, 0.615], ["Si", 0.8349, 0.671, 0.6154], ["Si", 0.8304, 0.1619, 0.6168], ["C", 0.1653, 0.6661, 0.6033], ["C", 0.3325, 0.0012, 0.6028], ["C", 0.1691, 0.17, 0.6017], ["C", 0.3339, 0.5006, 0.6018], ["C", 0.4997, 0.8349, 0.6021], ["C", 0.5008, 0.3347, 0.6018], ["C", 0.6673, 0.6677, 0.6017], ["C", 0.8331, 0.9985, 0.6019], ["C", 0.667, 0.167, 0.6019], ["C", 0.8341, 0.502, 0.6025], ["C", 0.0019, 0.8361, 0.6019], ["C", 0.9966, 0.3321, 0.6025], ["Si", 0.1661, 0.6664, 0.5601], ["Si", 0.3329, 0.0001, 0.5599], ["Si", 0.1674, 0.1673, 0.5594], ["Si", 0.3335, 0.5001, 0.5594], ["Si", 0.4999, 0.8338, 0.5596], ["Si", 0.4998, 0.3334, 0.5594], ["Si", 0.6668, 0.6669, 0.5594], ["Si", 0.8331, 0.9995, 0.5596], ["Si", 0.6667, 0.1664, 0.5595], ["Si", 0.8337, 0.5003, 0.5597], ["Si", 0.0005, 0.8339, 0.5595], ["Si", 0.9989, 0.333, 0.5598], ["C", 0.1667, 0.5, 0.5454], ["C", 0.3333, 0.8333, 0.5454], ["C", 0.1667, 1.0, 0.5454], ["C", 0.3333, 0.3333, 0.5454], ["C", 0.5, 0.6667, 0.5454], ["C", 0.5, 0.1667, 0.5454], ["C", 0.6667, 0.5, 0.5454], ["C", 0.8333, 0.8333, 0.5454], ["C", 0.6667, 1.0, 0.5454], ["C", 0.8333, 0.3333, 0.5454], ["C", 0.0, 0.6667, 0.5454], ["C", 0.0, 0.1667, 0.5454], ["Si", 0.1667, 0.5, 0.5028], ["Si", 0.3333, 0.8333, 0.5028], ["Si", 0.1667, 1.0, 0.5028], ["Si", 0.3333, 0.3333, 0.5028], ["Si", 0.5, 0.6667, 0.5028], ["Si", 0.5, 0.1667, 0.5028], ["Si", 0.6667, 0.5, 0.5028], ["Si", 0.8333, 0.8333, 0.5028], ["Si", 0.6667, 1.0, 0.5028], ["Si", 0.8333, 0.3333, 0.5028], ["Si", 0.0, 0.6667, 0.5028], ["Si", 0.0, 0.1667, 0.5028], ["C", 0.1667, 0.6667, 0.4886], ["C", 0.3333, 0.0, 0.4886], ["C", 0.1667, 0.1667, 0.4886], ["C", 0.3333, 0.5, 0.4886], ["C", 0.5, 0.8333, 0.4886], ["C", 0.5, 0.3333, 0.4886], ["C", 0.6667, 0.6667, 0.4886], ["C", 0.8333, 0.0, 0.4886], ["C", 0.6667, 0.1667, 0.4886], ["C", 0.8333, 0.5, 0.4886], ["C", 0.0, 0.8333, 0.4886], ["C", 0.0, 0.3333, 0.4886], ["Si", 0.1667, 0.6667, 0.4462], ["Si", 0.3333, 0.0, 0.4462], ["Si", 0.1667, 0.1667, 0.4462], ["Si", 0.3333, 0.5, 0.4462], ["Si", 0.5, 0.8333, 0.4462], ["Si", 0.5, 0.3333, 0.4462], ["Si", 0.6667, 0.6667, 0.4462], ["Si", 0.8333, 0.0, 0.4462], ["Si", 0.6667, 0.1667, 0.4462], ["Si", 0.8333, 0.5, 0.4462], ["Si", 0.0, 0.8333, 0.4462], ["Si", 0.0, 0.3333, 0.4462], ["C", 1.0, 0.5, 0.4322], ["C", 0.1667, 0.8333, 0.4322], ["C", 0.0, 0.0, 0.4322], ["C", 0.1667, 0.3333, 0.4322], ["C", 0.3333, 0.6667, 0.4322], ["C", 0.3333, 0.1667, 0.4322], ["C", 0.5, 0.5, 0.4322], ["C", 0.6667, 0.8333, 0.4322], ["C", 0.5, 1.0, 0.4322], ["C", 0.6667, 0.3333, 0.4322], ["C", 0.8333, 0.6667, 0.4322], ["C", 0.8333, 0.1667, 0.4322], ["Si", 1.0, 0.5, 0.3896], ["Si", 0.1667, 0.8333, 0.3896], ["Si", 0.0, 0.0, 0.3896], ["Si", 0.1667, 0.3333, 0.3896], ["Si", 0.3333, 0.6667, 0.3896], ["Si", 0.3333, 0.1667, 0.3896], ["Si", 0.5, 0.5, 0.3896], ["Si", 0.6667, 0.8333, 0.3896], ["Si", 0.5, 1.0, 0.3896], ["Si", 0.6667, 0.3333, 0.3896], ["Si", 0.8333, 0.6667, 0.3896], ["Si", 0.8333, 0.1667, 0.3896], ["C", 0.1667, 0.6667, 0.3754], ["C", 0.3333, 0.0, 0.3754], ["C", 0.1667, 0.1667, 0.3754], ["C", 0.3333, 0.5, 0.3754], ["C", 0.5, 0.8333, 0.3754], ["C", 0.5, 0.3333, 0.3754], ["C", 0.6667, 0.6667, 0.3754], ["C", 0.8333, 0.0, 0.3754], ["C", 0.6667, 0.1667, 0.3754], ["C", 0.8333, 0.5, 0.3754], ["C", 0.0, 0.8333, 0.3754], ["C", 0.0, 0.3333, 0.3754], ["H", 0.1667, 0.6667, 0.3514], ["H", 0.3333, 0.0, 0.3514], ["H", 0.1667, 0.1667, 0.3514], ["H", 0.3333, 0.5, 0.3514], ["H", 0.5, 0.8333, 0.3514], ["H", 0.5, 0.3333, 0.3514], ["H", 0.6667, 0.6667, 0.3514], ["H", 0.8333, 0.0, 0.3514], ["H", 0.6667, 0.1667, 0.3514], ["H", 0.8333, 0.5, 0.3514], ["H", 0.0, 0.8333, 0.3514], ["H", 0.0, 0.3333, 0.3514], ["Si", 0.9957, 0.4936, 0.9983], ["Si", 0.1668, 0.8301, 0.9998], ["Si", 0.0001, 0.0022, 0.998], ["Si", 0.1691, 0.3364, 0.9984], ["Si", 0.3353, 0.6648, 0.0017], ["Si", 0.3325, 0.1644, 0.9983], ["Si", 0.4946, 0.4938, 0.9996], ["Si", 0.6688, 0.8362, 0.9991], ["Si", 0.502, 0.9961, 0.9993], ["Si", 0.6617, 0.3312, 0.0005], ["Si", 0.8331, 0.666, 0.0075], ["Si", 0.8304, 0.1644, 0.9999], ["C", 0.1636, 0.6622, 0.0134], ["C", 0.3338, 0.9981, 0.013], ["C", 0.1674, 0.167, 0.0127], ["C", 0.3341, 0.4989, 0.015], ["C", 0.502, 0.8323, 0.0148], ["C", 0.4974, 0.3307, 0.0142], ["C", 0.6644, 0.6648, 0.0128], ["C", 0.8343, 0.0, 0.0138], ["C", 0.6647, 0.1663, 0.0141], ["C", 0.8314, 0.4979, 0.0141], ["C", 0.0008, 0.8339, 0.0137], ["C", 0.9993, 0.331, 0.0133], ["Si", 0.166, 0.6653, 0.0561], ["Si", 0.334, 0.9999, 0.0559], ["Si", 0.1667, 0.1672, 0.0556], ["Si", 0.3331, 0.4991, 0.0567], ["Si", 0.5008, 0.8338, 0.0566], ["Si", 0.4985, 0.332, 0.0564], ["Si", 0.6653, 0.6663, 0.0569], ["Si", 0.8338, 0.0008, 0.0561], ["Si", 0.6655, 0.1661, 0.0564], ["Si", 0.8332, 0.4991, 0.0573], ["Si", 0.0008, 0.8342, 0.057], ["Si", 0.0005, 0.3329, 0.0559], ["C", 0.1667, 0.5, 0.0706], ["C", 0.3333, 0.8333, 0.0706], ["C", 0.1667, 1.0, 0.0706], ["C", 0.3333, 0.3333, 0.0706], ["C", 0.5, 0.6667, 0.0706], ["C", 0.5, 0.1667, 0.0706], ["C", 0.6667, 0.5, 0.0706], ["C", 0.8333, 0.8333, 0.0706], ["C", 0.6667, 1.0, 0.0706], ["C", 0.8333, 0.3333, 0.0706], ["C", 0.0, 0.6667, 0.0706], ["C", 0.0, 0.1667, 0.0706], ["Si", 0.1667, 0.5, 0.1132], ["Si", 0.3333, 0.8333, 0.1132], ["Si", 0.1667, 1.0, 0.1132], ["Si", 0.3333, 0.3333, 0.1132], ["Si", 0.5, 0.6667, 0.1132], ["Si", 0.5, 0.1667, 0.1132], ["Si", 0.6667, 0.5, 0.1132], ["Si", 0.8333, 0.8333, 0.1132], ["Si", 0.6667, 1.0, 0.1132], ["Si", 0.8333, 0.3333, 0.1132], ["Si", 0.0, 0.6667, 0.1132], ["Si", 0.0, 0.1667, 0.1132], ["C", 0.1667, 0.6667, 0.1274], ["C", 0.3333, 0.0, 0.1274], ["C", 0.1667, 0.1667, 0.1274], ["C", 0.3333, 0.5, 0.1274], ["C", 0.5, 0.8333, 0.1274], ["C", 0.5, 0.3333, 0.1274], ["C", 0.6667, 0.6667, 0.1274], ["C", 0.8333, 0.0, 0.1274], ["C", 0.6667, 0.1667, 0.1274], ["C", 0.8333, 0.5, 0.1274], ["C", 0.0, 0.8333, 0.1274], ["C", 0.0, 0.3333, 0.1274], ["Si", 0.1667, 0.6667, 0.1698], ["Si", 0.3333, 0.0, 0.1698], ["Si", 0.1667, 0.1667, 0.1698], ["Si", 0.3333, 0.5, 0.1698], ["Si", 0.5, 0.8333, 0.1698], ["Si", 0.5, 0.3333, 0.1698], ["Si", 0.6667, 0.6667, 0.1698], ["Si", 0.8333, 0.0, 0.1698], ["Si", 0.6667, 0.1667, 0.1698], ["Si", 0.8333, 0.5, 0.1698], ["Si", 0.0, 0.8333, 0.1698], ["Si", 0.0, 0.3333, 0.1698], ["C", 1.0, 0.5, 0.1838], ["C", 0.1667, 0.8333, 0.1838], ["C", 0.0, 0.0, 0.1838], ["C", 0.1667, 0.3333, 0.1838], ["C", 0.3333, 0.6667, 0.1838], ["C", 0.3333, 0.1667, 0.1838], ["C", 0.5, 0.5, 0.1838], ["C", 0.6667, 0.8333, 0.1838], ["C", 0.5, 1.0, 0.1838], ["C", 0.6667, 0.3333, 0.1838], ["C", 0.8333, 0.6667, 0.1838], ["C", 0.8333, 0.1667, 0.1838], ["Si", 1.0, 0.5, 0.2264], ["Si", 0.1667, 0.8333, 0.2264], ["Si", 0.0, 0.0, 0.2264], ["Si", 0.1667, 0.3333, 0.2264], ["Si", 0.3333, 0.6667, 0.2264], ["Si", 0.3333, 0.1667, 0.2264], ["Si", 0.5, 0.5, 0.2264], ["Si", 0.6667, 0.8333, 0.2264], ["Si", 0.5, 1.0, 0.2264], ["Si", 0.6667, 0.3333, 0.2264], ["Si", 0.8333, 0.6667, 0.2264], ["Si", 0.8333, 0.1667, 0.2264], ["C", 0.1667, 0.6667, 0.2406], ["C", 0.3333, 0.0, 0.2406], ["C", 0.1667, 0.1667, 0.2406], ["C", 0.3333, 0.5, 0.2406], ["C", 0.5, 0.8333, 0.2406], ["C", 0.5, 0.3333, 0.2406], ["C", 0.6667, 0.6667, 0.2406], ["C", 0.8333, 0.0, 0.2406], ["C", 0.6667, 0.1667, 0.2406], ["C", 0.8333, 0.5, 0.2406], ["C", 0.0, 0.8333, 0.2406], ["C", 0.0, 0.3333, 0.2406], ["H", 0.1667, 0.6667, 0.2646], ["H", 0.3333, 0.0, 0.2646], ["H", 0.1667, 0.1667, 0.2646], ["H", 0.3333, 0.5, 0.2646], ["H", 0.5, 0.8333, 0.2646], ["H", 0.5, 0.3333, 0.2646], ["H", 0.6667, 0.6667, 0.2646], ["H", 0.8333, 0.0, 0.2646], ["H", 0.6667, 0.1667, 0.2646], ["H", 0.8333, 0.5, 0.2646], ["H", 0.0, 0.8333, 0.2646], ["H", 0.0, 0.3333, 0.2646], ["O", 0.2242, 0.6231, 0.9142], ["O", 0.4596, 0.9508, 0.9075], ["O", 0.8162, 0.1375, 0.6531], ["Zn", 0.102, 0.9417, 0.937], ["O", 0.3691, 0.0052, 0.7035], ["O", 0.1962, 0.3748, 0.9004], ["O", 0.343, 0.1689, 0.9614], ["Hf", 0.5325, 0.1999, 0.6853], ["O", 0.9875, 0.4877, 0.6551], ["O", 0.9201, 0.4575, 0.9022], ["O", 0.4983, 0.7267, 0.9147], ["O", 0.8013, 0.6862, 0.8941], ["Hf", 0.4295, 0.9522, 0.8056], ["O", 0.4445, 0.9209, 0.8511], ["O", 0.163, 0.8281, 0.9632], ["O", 0.3007, 0.4586, 0.6986], ["O", 0.164, 0.8346, 0.6548], ["O", 0.3385, 0.6665, 0.6529], ["O", 0.5078, 0.5104, 0.6525], ["Zn", 0.8768, 0.5162, 0.7354], ["O", 0.001, 0.9961, 0.9621], ["Hf", 0.0867, 0.4631, 0.8817], ["Hf", 0.8402, 0.0853, 0.8646], ["O", 0.6539, 0.8241, 0.6529], ["O", 0.1693, 0.1204, 0.8127], ["Zn", 0.5953, 0.051, 0.7476], ["Hf", 0.2851, 0.0546, 0.7399], ["O", 0.5036, 0.4997, 0.7851], ["O", 0.1033, 0.8492, 0.9014], ["Hf", 0.6128, 0.664, 0.8826], ["Hf", 0.4093, 0.2793, 0.8107], ["O", 0.9258, 0.7782, 0.8329], ["Zn", 0.7966, 0.7631, 0.7375], ["O", 0.4839, 0.4806, 0.9628], ["Hf", 0.9822, 0.8575, 0.6831], ["O", 0.6252, 0.2685, 0.909], ["Hf", 0.7175, 0.9892, 0.6854], ["O", 0.31, 0.3739, 0.8309], ["Hf", 0.8055, 0.3093, 0.9351], ["O", 0.6688, 0.388, 0.7099], ["O", 0.1932, 0.6548, 0.7035], ["Zn", 0.9572, 0.6509, 0.904], ["Hf", 0.0601, 0.9148, 0.8013], ["O", 0.5087, 0.9803, 0.9626], ["Zn", 0.2079, 0.2113, 0.8847], ["O", 0.9254, 0.3022, 0.7875], ["Hf", 0.103, 0.452, 0.6888], ["O", 0.8293, 0.894, 0.7019], ["O", 0.1589, 0.3348, 0.6518], ["Hf", 0.7598, 0.6011, 0.8087], ["O", 0.629, 0.3782, 0.82], ["O", 0.9599, 0.4697, 0.9626], ["O", 0.1153, 0.2431, 0.7666], ["Hf", 0.4268, 0.597, 0.8144], ["O", 0.1397, 0.0323, 0.7044], ["O", 0.7921, 0.14, 0.9086], ["O", 0.9918, 0.3109, 0.8493], ["Zn", 0.8051, 0.5126, 0.6764], ["Hf", 0.7728, 0.2988, 0.8161], ["Hf", 0.5012, 0.1136, 0.8747], ["O", 0.5909, 0.6104, 0.7208], ["O", 0.6587, 0.127, 0.7062], ["Hf", 0.3632, 0.7614, 0.8807], ["O", 0.1006, 0.9233, 0.7585], ["O", 0.8208, 0.7922, 0.7809], ["O", 0.3631, 0.1801, 0.8958], ["O", 0.7408, 0.5094, 0.7643], ["Hf", 0.6419, 0.9465, 0.9295], ["O", 0.1885, 0.3632, 0.9625], ["Zn", 0.1131, 0.6288, 0.8154], ["O", 0.3444, 0.1842, 0.6538], ["Hf", 0.0959, 0.2815, 0.8098], ["O", 0.9643, 0.4082, 0.7246], ["O", 0.9028, 0.5247, 0.8153], ["O", 0.8465, 0.683, 0.6524], ["Zn", 0.3155, 0.8164, 0.9433], ["Hf", 0.2151, 0.2292, 0.6846], ["O", 0.5142, 0.812, 0.8003], ["O", 0.7696, 0.0312, 0.7507], ["O", 0.8708, 0.0587, 0.8207], ["Hf", 0.487, 0.3127, 0.9313], ["O", 0.213, 0.5187, 0.805], ["Hf", 0.5477, 0.4284, 0.7429], ["O", 0.7003, 0.1797, 0.8543], ["O", 0.4145, 0.1203, 0.8336], ["O", 0.0181, 0.0141, 0.6519], ["O", 0.4841, 0.4749, 0.9071], ["O", 0.6246, 0.626, 0.8376], ["Zn", 0.9674, 0.866, 0.8728], ["O", 0.9112, 0.6845, 0.7112], ["O", 0.2035, 0.8421, 0.8079], ["O", 0.0137, 0.068, 0.8766], ["Hf", 0.9484, 0.2285, 0.7459], ["O", 0.666, 0.3327, 0.652], ["O", 0.7025, 0.891, 0.8833], ["Zn", 0.7364, 0.9257, 0.7904], ["O", 0.3431, 0.667, 0.9654], ["O", 0.3933, 0.9639, 0.76], ["Hf", 0.4872, 0.6291, 0.6845], ["O", 0.6773, 0.8439, 0.9628], ["O", 0.4202, 0.639, 0.8592], ["Hf", 0.3335, 0.5166, 0.9336], ["O", 0.622, 0.1309, 0.7919], ["O", 0.511, 0.8259, 0.6989], ["O", 0.4099, 0.2316, 0.7671], ["O", 0.1661, 0.6457, 0.859], ["O", 0.4991, 0.0075, 0.6534], ["O", 0.3952, 0.2622, 0.7111], ["Hf", 0.3276, 0.8257, 0.6817], ["O", 0.039, 0.2335, 0.7041], ["O", 0.6588, 0.3371, 0.9632], ["O", 0.8079, 0.1581, 0.9635]]}, "definitions": "The barrier for holes is the channel's valence edge less the insulator's, and that for electrons is the insulator's conduction edge less the channel's. By our own rule, the glass's valence edge passes over one filled level for every 20 anions, which in oxides usually puts it 0.2 to 0.7 eV under the highest, and with nitrogen can put it further. Its conduction edge passes over up to as many empty levels that are spread over fewer than ten atoms.", "run_times": ["r²SCAN and HSE06 on the channel's crystal (8 atoms): 8 s on 16 vCPUs (Intel Xeon).", "melt, quench and vibrations of the glass with PET-MAD, 6 runs (108 atoms): 2,441 to 2,652 s each on 4 vCPUs (AMD EPYC).", "r²SCAN relaxation of the glass in the DFT code, 6 runs (108 atoms): 126 to 662 s each on 16 vCPUs (AMD EPYC, Intel Xeon).", "levels of the glass in the DFT code, once with HSE06 and twice with dielectric-dependent PBE0, 6 runs (108 atoms): 443 to 1,115 s each on 16 vCPUs (AMD EPYC, Intel Xeon).", "melt and quench of the insulator on the channel with PET-MAD, 10 runs (280 atoms): 715 to 3,038 s each on 16 vCPUs (AMD EPYC, Intel Xeon).", "r²SCAN relaxation of the stack in the DFT code, 10 runs (376 atoms): 343 to 700 s each on 16 vCPUs (AMD EPYC, Intel Xeon)."]}